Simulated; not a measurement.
{"material": "Ag(111) on AlN(10−10) (wurtzite structure)", "family": "metal films on covalent crystals", "design": {"metal": "Ag(111)", "substrate": "AlN(10-10)"}, "interface": "Ag(111) on AlN(10−10) (wurtzite structure)", "metal_structure": "fcc", "model": "A clean film on a clean face, at 0 K. It is strained to a common cell with at least six of its atoms to a layer, and never to a smaller one or a multiple of that, even where the two lattices match, so it usually meets the face at many different sites. The work of adhesion is the work to part them, or twice the metal's surface energy if that is less. The contact angle follows from it by the Young–Dupré equation.", "method": "r²SCAN+rVV10 with PAW at 450 eV, in the DFT code. The learned potential PET-MAD searched for the face's reconstruction and the film's placing, and DFT relaxed the lowest that it found, with the ceramic's lower half held and the film's outer layers rigid. There is no dipole correction. Each material's crystal and surface energy, and an insulator's band edges, were calculated once beforehand, and aren't among this design's timed runs.", "check_against_measurements": {"summary": "This method failed its check. The work of adhesion was compared with published wetting, mostly read at second hand. Nearly all is of liquid drops, whose works were divided by 0.78, the median ratio of the liquids' measured tensions to the calculated surface energies. On 27 pairs, changes were 0.65 J/m² off, where 0.45 was allowed and predicting none gives 0.61, and the values were 0.7 J/m² too high on average, perhaps because the measured faces were oxidised. Changes of metal on one crystal were 0.44 off, against 0.70, and changes of crystal 0.92, against 0.36. The angle was not scored, and the height and the barrier are unchecked. Only six of the listed crystals were compared, and no film of Sb, Bi or a compound.", "properties": {}}, "known_limit": "The work to part is the strained film's, while the metal's surface energy is the unstrained one. The contact angle, the cap on the work of adhesion and any interface energy therefore mix the two, and may be biased where the strain changes the film's area by over 5%, as it does in this cell. The size of that bias wasn't calculated.", "work_of_adhesion_J_per_m2": 1.51, "work_to_part_J_per_m2": 1.51, "work_to_part_before_sides_relax_J_per_m2": 1.81, "work_to_part_by_PET_MAD_J_per_m2": 1.08, "given_back_as_sides_relax_J_per_m2": {"film": 0.07, "ceramic": 0.22}, "contact_angle_degrees": 77, "metal_surface_energy_J_per_m2": 1.24, "ceramic_surface_energy_mean_of_both_faces_J_per_m2": 2.61, "first_layer_above_highest_ceramic_atom_angstrom": 2.26, "first_layer_to_nearest_ceramic_atom": {"Ag–Al": {"least_angstrom": 2.56, "mean_angstrom": 2.83, "film_atoms": 10, "film_atoms_near_the_least": 6, "near_means_within_angstrom": 0.35}, "Ag–N": {"least_angstrom": 2.29, "mean_angstrom": 2.76, "film_atoms": 10, "film_atoms_near_the_least": 5, "near_means_within_angstrom": 0.35}}, "in_the_top_angstrom_of_a_cell_of_the_bare_face": "2 N and 2 Al", "area_angstrom2": 77.1, "film_principal_strains": [0.0578, 0.0141], "angle_as_laid_between_film_shortest_in_plane_bond_and_face_shortest_repeat_degrees": 19.6, "k_mesh": [4, 3, 1], "electron_barrier_with_HSE06_edges_eV": 3.15, "ceramic_HSE06_gap_on_its_mesh_eV": 5.63, "barrier_range_over_the_middle_atoms_eV": 0.44, "barrier_definition": "The bulk's HSE06 conduction edge, lined up on the electrostatic potential at the slab's middle atoms, less the slab's r²SCAN+rVV10 Fermi level. The range is the span of those atoms' line-ups. That span is between single sites of a thin, relaxed slab, and isn't the mean's error. In 173 test designs the innermost atoms alone moved the mean by at most about 0.25 eV.", "bulk_HSE06_and_r2SCAN_edges_seconds_on_16_CPUs": 20, "structure_relaxed_by_PET_MAD": {"cell_angstrom": [[-6.206, 4.973, 0.0], [-3.103, -9.945, 0.0], [0.0, 0.0, 29.166]], "elements": ["Al", "Al", "Al", "Al", "Al", "N", "N", "N", "N", "N", "Al", "Al", "Al", "Al", "Al", "N", "N", "N", "N", "N", "Al", "Al", "Al", "Al", "Al", "N", "N", "N", "N", "N", "Al", "Al", "Al", "Al", "Al", "N", "N", "N", "N", "N", "Al", "Al", "Al", "Al", "Al", "N", "N", "N", "N", "N", "Al", "Al", "Al", "Al", "Al", "N", "N", "N", "N", "N", "Al", "Al", "Al", "Al", "Al", "N", "N", "N", "N", "N", "Al", "Al", "Al", "Al", "Al", "N", "N", "N", "N", "N", "Ag", "Ag", "Ag", "Ag", "Ag", "Ag", "Ag", "Ag", "Ag", "Ag", "Ag", "Ag", "Ag", "Ag", "Ag", "Ag", "Ag", "Ag", "Ag", "Ag", "Ag", "Ag", "Ag", "Ag", "Ag", "Ag", "Ag", "Ag", "Ag", "Ag", "Ag", "Ag", "Ag", "Ag", "Ag", "Ag", "Ag", "Ag", "Ag", "Ag"], "positions_angstrom": [[-6.206, 0.126, 5.695], [-3.103, -9.819, 5.695], [-3.103, 0.126, 5.695], [-6.206, -4.846, 5.695], [-3.103, -4.846, 5.695], [-6.206, -3.097, 5.5], [-6.206, 1.876, 5.5], [-3.103, -3.097, 5.5], [-3.103, 1.876, 5.5], [-3.103, -8.07, 5.5], [-4.654, -2.513, 6.265], [-4.654, 2.459, 6.265], [-1.551, -2.513, 6.265], [-4.654, -7.486, 6.265], [-7.757, -2.513, 6.265], [-4.654, -0.614, 6.333], [-7.757, -5.587, 6.333], [-1.551, -0.614, 6.333], [-4.654, -5.587, 6.333], [-7.757, -0.614, 6.333], [-4.654, 0.015, 8.169], [-7.757, -4.957, 8.169], [-1.551, 0.015, 8.169], [-4.654, -4.957, 8.169], [-1.551, -4.957, 8.169], [-4.654, -3.071, 8.143], [-4.654, 1.901, 8.143], [-1.552, -3.071, 8.143], [-4.654, -8.044, 8.143], [-7.757, -3.071, 8.143], [-6.206, -2.49, 9.022], [-6.206, 2.483, 9.022], [-3.103, -2.49, 9.022], [-3.103, 2.483, 9.022], [-3.103, -7.462, 9.022], [-6.206, -0.592, 9.022], [-6.206, 4.38, 9.022], [-3.103, -0.592, 9.022], [-6.206, -5.565, 9.022], [-3.103, -5.565, 9.022], [-6.206, -0.0, 10.832], [-6.205, 4.971, 10.831], [-3.106, -0.001, 10.831], [-6.205, -4.972, 10.828], [-3.106, -4.971, 10.828], [-6.203, -3.074, 10.828], [-6.207, 1.898, 10.831], [-3.102, -3.074, 10.828], [-3.106, 1.897, 10.829], [-3.102, -8.048, 10.828], [-4.65, -2.476, 11.696], [-4.657, 2.496, 11.698], [-1.552, -2.478, 11.696], [-4.656, -7.451, 11.689], [-7.755, -2.478, 11.69], [-4.655, -0.585, 11.734], [-7.753, -5.558, 11.723], [-1.554, -0.588, 11.725], [-4.654, -5.56, 11.724], [-7.763, -0.585, 11.725], [-4.661, -0.008, 13.564], [-7.745, -4.986, 13.55], [-1.549, -0.018, 13.547], [-4.662, -4.985, 13.55], [-7.769, -0.002, 13.546], [-4.647, -3.087, 13.52], [-4.661, 1.877, 13.527], [-1.552, -3.084, 13.525], [-4.652, -8.072, 13.509], [-7.751, -3.091, 13.515], [-6.202, -2.423, 14.301], [-6.208, 2.539, 14.335], [-3.097, -2.434, 14.332], [-6.206, -7.432, 14.306], [-3.102, -7.406, 14.286], [-6.222, -0.6, 14.37], [-6.198, 4.368, 14.354], [-3.104, -0.591, 14.412], [-6.201, -5.6, 14.378], [-3.113, -5.57, 14.403], [-6.536, -3.388, 16.779], [-3.612, -4.41, 16.495], [-6.949, -0.443, 16.603], [-5.946, -6.252, 16.68], [-9.321, -2.371, 16.871], [-8.092, -8.231, 16.727], [-5.427, -9.21, 16.522], [-8.866, -5.26, 16.596], [-7.337, -11.442, 16.672], [-10.82, -7.457, 16.766], [-7.567, -2.002, 19.032], [-4.737, -3.078, 18.952], [-8.192, 0.845, 18.972], [-7.047, -5.035, 19.011], [-4.249, -5.952, 19.009], [-9.151, -6.992, 19.022], [-6.321, -7.995, 18.966], [-9.798, -4.074, 19.005], [-8.485, -10.012, 18.986], [-5.724, -10.97, 18.992], [-8.684, -0.714, 21.313], [-5.891, -1.709, 21.313], [-3.098, -2.703, 21.313], [-8.063, -3.698, 21.313], [-5.271, -4.692, 21.313], [-10.235, -5.687, 21.313], [-7.443, -6.681, 21.313], [-4.65, -7.676, 21.313], [-9.615, -8.67, 21.313], [-6.822, -9.665, 21.313], [-6.408, -3.366, 23.666], [-3.616, -4.361, 23.666], [-7.029, -0.383, 23.666], [-5.788, -6.35, 23.666], [-9.201, -2.372, 23.666], [-7.96, -8.339, 23.666], [-5.167, -9.333, 23.666], [-8.58, -5.355, 23.666], [-7.339, -11.322, 23.666], [-10.752, -7.344, 23.666]]}, "structure_relaxed_by_DFT": {"cell_angstrom": [[-6.206, 4.973, 0.0], [-3.103, -9.945, 0.0], [0.0, 0.0, 29.166]], "elements": ["Al", "Al", "Al", "Al", "Al", "N", "N", "N", "N", "N", "Al", "Al", "Al", "Al", "Al", "N", "N", "N", "N", "N", "Al", "Al", "Al", "Al", "Al", "N", "N", "N", "N", "N", "Al", "Al", "Al", "Al", "Al", "N", "N", "N", "N", "N", "Al", "Al", "Al", "Al", "Al", "N", "N", "N", "N", "N", "Al", "Al", "Al", "Al", "Al", "N", "N", "N", "N", "N", "Al", "Al", "Al", "Al", "Al", "N", "N", "N", "N", "N", "Al", "Al", "Al", "Al", "Al", "N", "N", "N", "N", "N", "Ag", "Ag", "Ag", "Ag", "Ag", "Ag", "Ag", "Ag", "Ag", "Ag", "Ag", "Ag", "Ag", "Ag", "Ag", "Ag", "Ag", "Ag", "Ag", "Ag", "Ag", "Ag", "Ag", "Ag", "Ag", "Ag", "Ag", "Ag", "Ag", "Ag", "Ag", "Ag", "Ag", "Ag", "Ag", "Ag", "Ag", "Ag", "Ag", "Ag"], "positions_angstrom": [[-6.206, 0.126, 5.695], [-3.103, -9.819, 5.695], [-3.103, 0.126, 5.695], [-6.206, -4.846, 5.695], [-3.103, -4.846, 5.695], [-6.206, -3.097, 5.5], [-6.206, 1.876, 5.5], [-3.103, -3.097, 5.5], [-3.103, 1.876, 5.5], [-3.103, -8.07, 5.5], [-4.654, -2.513, 6.265], [-4.654, 2.459, 6.265], [-1.551, -2.513, 6.265], [-4.654, -7.486, 6.265], [-7.757, -2.513, 6.265], [-4.654, -0.614, 6.333], [-7.757, -5.587, 6.333], [-1.551, -0.614, 6.333], [-4.654, -5.587, 6.333], [-7.757, -0.614, 6.333], [-4.654, 0.015, 8.169], [-7.757, -4.957, 8.169], [-1.551, 0.015, 8.169], [-4.654, -4.957, 8.169], [-1.551, -4.957, 8.169], [-4.654, -3.071, 8.143], [-4.654, 1.901, 8.143], [-1.552, -3.071, 8.143], [-4.654, -8.044, 8.143], [-7.757, -3.071, 8.143], [-6.206, -2.49, 9.022], [-6.206, 2.483, 9.022], [-3.103, -2.49, 9.022], [-3.103, 2.483, 9.022], [-3.103, -7.462, 9.022], [-6.206, -0.592, 9.022], [-6.206, 4.38, 9.022], [-3.103, -0.592, 9.022], [-6.206, -5.565, 9.022], [-3.103, -5.565, 9.022], [-6.206, 0.0, 10.832], [-6.206, 4.972, 10.831], [-3.106, -0.0, 10.831], [-6.206, -4.971, 10.828], [-3.106, -4.97, 10.827], [-6.204, -3.073, 10.825], [-6.208, 1.898, 10.826], [-3.104, -3.073, 10.825], [-3.108, 1.898, 10.826], [-3.103, -8.047, 10.825], [-4.652, -2.477, 11.702], [-4.66, 2.495, 11.701], [-1.553, -2.477, 11.7], [-4.657, -7.451, 11.692], [-7.755, -2.479, 11.696], [-4.655, -0.586, 11.722], [-7.754, -5.559, 11.713], [-1.554, -0.588, 11.712], [-4.656, -5.558, 11.713], [-7.763, -0.586, 11.711], [-4.659, -0.014, 13.557], [-7.744, -4.989, 13.545], [-1.548, -0.021, 13.54], [-4.665, -4.984, 13.544], [-7.771, -0.002, 13.535], [-4.651, -3.085, 13.508], [-4.666, 1.872, 13.508], [-1.556, -3.084, 13.508], [-4.652, -8.073, 13.494], [-7.752, -3.092, 13.503], [-6.203, -2.431, 14.315], [-6.211, 2.528, 14.341], [-3.097, -2.442, 14.346], [-6.21, -7.447, 14.303], [-3.104, -7.407, 14.283], [-6.225, -0.609, 14.335], [-6.196, 4.354, 14.325], [-3.101, -0.596, 14.387], [-6.201, -5.616, 14.353], [-3.114, -5.574, 14.368], [-6.53, -3.411, 16.747], [-3.566, -4.457, 16.48], [-6.907, -0.452, 16.559], [-5.921, -6.257, 16.655], [-9.319, -2.422, 16.848], [-8.097, -8.22, 16.703], [-5.483, -9.263, 16.513], [-8.898, -5.281, 16.558], [-7.351, -11.519, 16.682], [-10.823, -7.468, 16.741], [-7.552, -2.009, 18.964], [-4.734, -3.132, 18.919], [-8.169, 0.819, 18.917], [-7.037, -5.05, 18.948], [-4.223, -5.976, 18.952], [-9.155, -6.989, 18.966], [-6.317, -8.008, 18.908], [-9.794, -4.108, 18.955], [-8.471, -10.023, 18.927], [-5.727, -10.981, 18.934], [-8.672, -0.724, 21.214], [-5.879, -1.719, 21.214], [-3.086, -2.713, 21.214], [-8.051, -3.708, 21.214], [-5.258, -4.702, 21.214], [-10.223, -5.697, 21.214], [-7.43, -6.691, 21.214], [-4.638, -7.686, 21.214], [-9.602, -8.68, 21.214], [-6.81, -9.675, 21.214], [-6.396, -3.376, 23.567], [-3.604, -4.371, 23.567], [-7.017, -0.393, 23.567], [-5.776, -6.36, 23.567], [-9.189, -2.382, 23.567], [-7.948, -8.349, 23.567], [-5.155, -9.343, 23.567], [-8.568, -5.365, 23.567], [-7.327, -11.332, 23.567], [-10.74, -7.354, 23.567]]}, "run_times": ["search of a film's placings with PET-MAD (120 atoms): 60 s on 16 vCPUs (AMD EPYC).", "r²SCAN+rVV10 relaxation of a slab, 5 runs (40 to 120 atoms): 71 to 347 s each on 16 vCPUs (AMD EPYC).", "r²SCAN+rVV10 levels of a slab (120 atoms): 76 s on 16 vCPUs (AMD EPYC)."]}